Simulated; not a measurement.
{"subject": "Segregation of Cl in place of Si to the coincidence interface of C54 TiSi2(001) with two sheets of graphene", "series": ["Guests in place of Si at the coincidence interface of C54 TiSi2(001) with two sheets of graphene, in which the guest changes", "Cl in place of Si at the interfaces of TiSi2 (C54), in which the other material or the faces that meet changes"], "method": "Plane-wave PAW r²SCAN+rVV10, at a cutoff of 390 eV, with no spin–orbit coupling, zero-point energy or entropy. The periodic cell has 111 sites and one guest for every 0.59 nm² of the interface, 8.2 Å from its images. Its size is fixed, and its second interface, whose atoms are held, is 16.0 Å away across the TiSi2. The learned potential PET-MAD proposed forms at the interface from 84 starts. r²SCAN+rVV10 relaxed 5 of those forms, mostly the likeliest to be lowest. The perfect crystal, in a cell of 96 sites, was searched likewise. Throughout, the perfect crystal included, the guest replaces one Si atom. It may prefer another sort of site, which isn't compared here. A guest beside a vacancy wasn't tried, and a large one may lie lower there. Nor was it tried on the sites of the C or inside that, where it may lie lower. Relaxations ran to 0.015 eV/Å, looser than the program's default, on 6 k-points with a Gaussian smearing of 0.25 eV. Each energy is a single point on 41 k-points, at a smearing of 0.15 eV, with a search for lower electronic states, extrapolated to no smearing. In those the program solves a few k-points and interpolates to the rest, which isn't its default, and the search's trials take a coarser mesh. The other cells' meshes are about as dense. The other methods are such single points on r²SCAN+rVV10's lowest structures, scaled to their own volume of TiSi2: rev-vdW-DF2 (390 eV, lengths × 1.0059) and RPBE+D4 (390 eV, lengths × 0.9936). Neighbours are an element's atoms up to 1.25 times as far as its nearest. A segregation energy is a form's energy less that of the guest's lowest form in the perfect crystal, so a negative one means that the interface binds it. Whether the guest would dissolve or precipitate isn't tested.", "known_errors": "In our tests on 6 cases at interfaces, twice the area moved the lowest segregation energy by 0.04 eV on average (8% of the mean size, and at most 0.11 eV), and the change in the work of separation by 0.07 eV on average (8% of the mean size, and at most 0.18 eV). Harder searches on other potentials found a form over 0.05 eV lower, in the bulk or at the interface, in none of 20 random cases, and on the faces in 4 of 20. None of those tests had a compound wire or SiO2. ", "lab_check": "Too few measurements could be compared to pass or fail our segregation energies at interfaces. Against the only one, a loosely measured enthalpy at Al's interface with Al₂O₃, r²SCAN bound the guest too weakly, by 57% of the measured size.", "clean_interface": {"method": "r²SCAN+rVV10", "surface_cells_of_wire_and_partner": [1, 4], "angle_between_their_shortest_lattice_vectors_deg": 0.1, "wire_strain_percent": 0, "partner_principal_strains_percent": [-2.8, -3.4], "wire_thickness_A": 16.0, "partner_thickness_A": 6.6, "wire_atoms_in_a_full_layer": 9, "wire_atoms_added_at_the_interface": 0, "wires_outer_layers": [{"atoms": 1, "spacing_from_the_partners_first_layer_A": 2.15}, {"atoms": 8, "spacing_from_the_partners_first_layer_A": 3.26}], "pairs_across_the_interface": {"Si-C": {"shortest_A": 3.19}, "Ti-C": {"shortest_A": 2.44, "within_2.83_A": {"pairs_per_nm2": 10.2, "mean_A": 2.48}}}, "parted_face": "The faces keep the interface's own arrangement or number of atoms, so they aren't both perfect.", "work_of_adhesion_against_a_perfect_face_J_m2": 0.44, "work_of_parting_one_layer_within_the_wire_J_m2": 3.76, "found_by": "learned potentials' searches over translations and the number of the wire's formula units, with the lowest forms relaxed in r²SCAN+rVV10. The orientation and termination were chosen, and the interface was kept sharp.", "antisites": "The clean interface already has Si on a site of the crystal's Ti (2.0 Å from the plane). Sites here are named by their atoms in the clean cell. So a guest or vacancy in such an atom's place is really on the other sublattice, and its binding includes that antisite's removal, while the other element in its place restores the crystal's order."}, "in_the_perfect_crystal": [{"form": "in place of Si", "r²SCAN+rVV10": {"site_without_the_guest": {"neighbours": "5 Si at a mean 2.65 Å and 5 Ti at a mean 2.66 Å", "Voronoi_volume_A3": 13.9}, "guest_to_neighbours_A": {"Ti": [2.49, 2.49, 2.66, 2.67, 2.74], "Si": [2.78, 2.78, 2.78, 2.93, 2.93, 3.21, 3.22, 3.23, 3.23]}, "guest_Voronoi_volume_A3": 14.8, "largest_move_of_the_host_A": 0.28, "guest_Bader_charge_e": -0.83}}], "at_the_interface": [{"form": "in place of Si, 1.6 Å from the plane (the roomiest site)", "such_places_per_nm2": 1.7, "r²SCAN+rVV10": {"site_without_the_guest": {"neighbours": "5 Si at a mean 2.84 Å, 3 Ti at a mean 2.59 Å and 9 C at a mean 3.70 Å", "Voronoi_volume_A3": 18.5}, "guest_off_that_site_A": 0.36, "guest_to_neighbours_A": {"Ti": [2.46, 2.58, 2.61], "Si": [2.82, 3.18, 3.18, 3.24, 3.39], "C": [3.14, 3.24, 3.25, 3.31, 3.32, 3.33, 3.7]}, "guest_Voronoi_volume_A3": 19.9, "largest_move_of_the_host_A": 0.46, "guest_Bader_charge_e": -0.75, "segregation_energy_eV": -2.64}}, {"form": "in place of Si, 0.9 Å from the plane", "such_places_per_nm2": 1.7, "r²SCAN+rVV10": {"site_without_the_guest": {"neighbours": "2 Si at a mean 2.37 Å and 5 Ti at a mean 2.68 Å", "Voronoi_volume_A3": 17.4}, "guest_off_that_site_A": 1.07, "guest_to_neighbours_A": {"Ti": [2.43, 2.48, 2.49], "C": [2.82, 2.88, 3.13, 3.16, 3.3, 3.3, 3.53], "Si": [3.15, 3.22, 3.54, 3.65, 3.87, 3.9]}, "guest_Voronoi_volume_A3": 19.8, "largest_move_of_the_host_A": 0.42, "guest_Bader_charge_e": -0.79, "segregation_energy_eV": -2.17}}, {"form": "in place of Si, 1.7 Å from the plane", "such_places_per_nm2": 1.7, "r²SCAN+rVV10": {"site_without_the_guest": {"neighbours": "4 Si at a mean 2.68 Å and 3 Ti at a mean 2.58 Å", "Voronoi_volume_A3": 17.4}, "guest_off_that_site_A": 0.59, "guest_to_neighbours_A": {"Ti": [2.47, 2.65, 2.66], "Si": [2.87, 3.06, 3.14, 3.3, 3.34, 3.47], "C": [3.14, 3.2, 3.2, 3.25, 3.25, 3.26, 3.78, 3.9]}, "guest_Voronoi_volume_A3": 19.6, "largest_move_of_the_host_A": 0.4, "guest_Bader_charge_e": -0.74, "segregation_energy_eV": -2.17}}, {"form": "in place of Si, 3.8 Å from the plane (the tightest site)", "such_places_per_nm2": 1.7, "r²SCAN+rVV10": {"site_without_the_guest": {"neighbours": "5 Si at a mean 2.58 Å and 5 Ti at a mean 2.68 Å", "Voronoi_volume_A3": 13.5}, "guest_to_neighbours_A": {"Ti": [2.4, 2.43, 2.61, 2.69, 2.81], "Si": [2.69, 2.76, 2.77, 2.89, 2.9, 3.12, 3.21, 3.26, 3.35]}, "guest_Voronoi_volume_A3": 14.3, "largest_move_of_the_host_A": 0.4, "guest_Bader_charge_e": -0.85, "segregation_energy_eV": 0.56}}], "lowest_form": {"segregation_energy_eV": {"r²SCAN+rVV10": -2.64, "rev-vdW-DF2": -2.34, "RPBE+D4": -2.57}, "agreement": "The methods agree on the sign. In r²SCAN+rVV10, rev-vdW-DF2 and RPBE+D4 the interface binds the guest. They span 0.30 eV, or 11% of the largest."}, "cohesion": {"method": "The cell is parted between its two materials by 13 Å of vacuum, with a dipole correction, and relaxed. The change in the work of separation is the guest's energy on the faces less that in its lowest form at the interface (Rice and Wang's measure), so a positive one strengthens it and a negative one embrittles it. This is ideal brittle parting, with no plasticity, and it matters only as far as the guest gathers there. r²SCAN+rVV10 relaxed 5 of the potential's forms on the faces. The two materials stay joined at the cell's second interface.", "lab_check": "This sort missed its lab check, of the sign of a guest's effect on adhesion. With the guest in the lowest form that counted on either face, r²SCAN (in some cases r²SCAN+rVV10) had the right sign in 12 of 13 cases where it lowers a measured adhesion, and in 6 of 11 where it raises one (3 of 11 before we found values on oxides' faces unsound, and stopped counting them). With the guest kept on the wire's face those were 9 of 13 and 9 of 11. Most of the measurements are loose, and a bare face can be far more reactive than a real one.", "doubts": ["Some of these results are doubtful; see the notes after them."], "with_the_guest_on_the_face_of_the_wire": {"form": "0.9 Å beyond the outermost plane of the face of TiSi2, with one Si site left empty 1.6 Å away", "r²SCAN+rVV10": {"site_without_the_guest": {"neighbours": "2 Si at a mean 2.46 Å and 4 Ti at a mean 2.58 Å"}, "guest_off_that_site_A": 1.59, "guest_to_neighbours_A": {"Ti": [2.39, 2.66, 2.67]}, "largest_move_of_the_host_A": 0.18, "guest_Bader_charge_e": -0.76, "change_in_work_function_eV": 0.04, "segregation_energy_eV": -3.59}, "change_in_work_of_separation_eV_per_guest": {"r²SCAN+rVV10": -0.95, "rev-vdW-DF2": -0.91, "RPBE+D4": -0.96}, "at_this_coverage": {"r²SCAN+rVV10": {"J_m2": -0.26, "percent_of_the_clean_work": -46.2}}, "agreement": "The methods agree on the sign. In r²SCAN+rVV10, rev-vdW-DF2 and RPBE+D4 it lowers the work of this parting, which may not be the easiest. They span 0.05 eV, or 5% of the largest."}, "with_the_guest_on_the_face_of_the_other_material": "No form there counted, so there's no value, though that parting may be the easier one.", "notes_on_the_results": {"doubts": ["So its faces are metastable, and the value of a guest that disturbs them is unsure by up to about 0.4 eV."]}}, "structure": {"about": "The lowest form at the interface, relaxed in r²SCAN+rVV10, in Å, from the guest outwards. The interface is normal to z.", "cell": [[7.103, 4.125, 0.0], [-7.145, 4.125, 0.0], [0.772, -0.391, 22.646]], "atoms": "Cl 0.00 0.00 0.00; Ti -2.15 1.12 -0.44; Ti 2.38 0.93 -0.36; Ti 0.17 0.98 -2.41; Si 0.22 2.78 -0.40; C 1.02 0.64 2.89; Si 0.32 -1.69 -2.67; Si 0.26 -3.07 -0.79; Si 2.75 -1.69 -0.23; C -0.17 1.33 2.95; C 1.03 -0.73 2.99; C -1.35 0.64 2.95; C -1.35 -0.74 2.94; C -0.16 -1.42 3.00; Si -2.18 -0.28 -2.58; Si 2.52 -0.48 -2.45; Si -3.33 -1.12 -0.73; C 2.20 1.31 2.67; C 2.22 -1.42 2.92; C -0.18 2.70 2.89; C -2.52 -1.43 2.77; C -0.16 -2.79 2.94; C -2.54 1.33 2.87; Si -2.23 2.44 -2.54; Si 2.48 2.27 -2.57; C 2.19 2.70 2.63; C 3.39 0.63 2.72; C 1.00 3.39 2.76; Si 0.09 3.63 -2.65; C 3.40 -0.73 2.87; C 2.23 -2.79 2.84; C 1.04 -3.48 2.86; C -3.71 -0.74 2.68; C -3.73 0.64 2.77; Si 1.40 0.32 -4.63; Si 4.83 -0.48 -0.43; Ti -1.02 -1.08 -4.67; Si -1.05 1.65 -4.63; Ti -4.98 0.13 0.72; Ti -4.58 0.94 -2.46; Si 1.37 -2.50 -4.67; C 4.58 1.33 2.77; Ti 4.94 1.06 -2.41; C 4.59 -1.42 2.91; Ti 1.36 3.05 -4.68; Si -3.38 0.32 -4.64; Ti 3.72 -1.07 -4.65; Si 3.71 1.65 -4.61; C -0.21 -0.09 6.19; C 0.99 -0.78 6.18; C -0.21 1.28 6.18; C -1.39 -0.78 6.16; C 5.77 0.64 2.88; C 2.17 -0.09 6.13; C 5.78 -0.74 2.92; C 0.97 1.97 6.15; C 0.99 -2.15 6.16; C 2.16 1.28 6.11; C -1.40 1.97 6.16; C -2.58 -0.09 6.10; C -1.38 -2.15 6.17; C -2.59 1.28 6.12; C -0.19 -2.84 6.18; Si -0.97 0.32 -6.77; Ti 1.37 -1.07 -6.78; C 3.36 -0.78 6.12; C 0.96 3.35 6.13; C 2.18 -2.84 6.11; Si 1.32 1.64 -6.78; C -3.76 -0.78 6.07; C 3.35 1.97 6.08; Si -1.02 -2.46 -6.79; C 3.37 -2.15 6.11; Ti -1.02 3.05 -6.77; Ti -3.37 -1.08 -6.76; C 4.54 -0.09 6.13; Si 6.10 0.35 -4.66; C 4.54 1.28 6.12; Si 3.77 0.32 -6.77; Si -3.42 1.66 -6.77; C -4.95 -0.09 6.09; C 5.73 -0.78 6.16; Si -5.73 0.31 -6.80; Si 0.15 -0.39 -8.90; Si 0.21 2.37 -8.89; Ti -2.20 0.99 -8.89; C 6.92 -0.09 6.16; Ti 2.56 0.99 -8.89; Si -2.15 -1.75 -8.89; Si 2.60 -1.76 -8.89; Ti 0.20 -3.14 -8.90; Ti -0.22 -1.46 9.47; Si -0.36 1.33 9.53; Si 2.28 -0.13 9.53; Si -2.49 -0.11 9.52; Si -4.59 -0.40 -8.89; Ti 2.13 2.67 9.48; Si 2.06 -2.80 9.52; Si 4.90 -0.39 -8.89; Si 4.40 1.34 9.52; Ti 4.54 -1.45 9.48; Ti 0.18 0.99 -11.06; Si 0.21 -1.74 -11.02; Si -2.20 -0.40 -11.02; Si 2.55 -0.41 -11.01; Si -2.18 2.39 -11.01; Si 2.57 2.38 -11.01; Si 0.15 3.72 -11.01; Si 7.02 -0.12 9.53; Ti -4.57 0.99 -11.05; Ti 4.93 0.99 -11.06"}, "run_times": ["r²SCAN+rVV10 stresses of the perfect crystal, for its lattice, in the DFT code (6 atoms): 131 s on 16 vCPUs (AMD EPYC).", "relaxations with the learned potential PET-MAD, which propose the guest's sites, 3 runs (96 to 111 atoms): 43 to 393 s each on 16 vCPUs (AMD EPYC, Intel Xeon).", "r²SCAN+rVV10 relaxation, 20 runs (96 to 111 atoms): 55 to 814 s each on 8 vCPUs (AMD EPYC, AMD EPYC 9755, Intel Xeon, Intel Xeon Platinum 8488C).", "r²SCAN+rVV10 single point, with a search for lower electronic states, in the DFT code, 10 runs (96 to 111 atoms): 409 to 3,113 s each on 8 vCPUs (AMD EPYC, Intel Xeon).", "rev-vdW-DF2 stresses of the perfect crystal, for its lattice, in the DFT code (6 atoms): 64 s on 16 vCPUs (AMD EPYC).", "rev-vdW-DF2 single point, with a search for lower electronic states, in the DFT code, 6 runs (96 to 111 atoms): 152 to 840 s each on 8 vCPUs (AMD EPYC, Intel Xeon).", "RPBE+D4 stresses of the perfect crystal, for its lattice, in the DFT code (6 atoms): 67 s on 16 vCPUs (AMD EPYC).", "RPBE+D4 single point, with a search for lower electronic states, in the DFT code, 6 runs (96 to 111 atoms): 229 to 1,009 s each on 8 vCPUs (AMD EPYC, Intel Xeon).", "rev-vdW-DF2 single point, with a search for lower electronic states, in the DFT code (111 atoms): 29 s on one H100.", "RPBE+D4 single point, with a search for lower electronic states, in the DFT code (111 atoms): 24 s on one H100."]}